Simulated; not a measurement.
{"material": "amorphous SiO₂/largely crystalline HfO₂ with an oxide layer of 50% Sn and 50% Sr", "family": "dipole layers between amorphous silica and largely crystalline hafnia", "design": {"dopant": "Sr", "codopant": "Sn", "share": 50}, "added_cations_1e14_per_cm2": {"Sn": 3.63, "Sr": 3.63}, "method": "Learned potentials made this structure. NEP89 quenched the two films, and PET-MAD relaxed them, and then, with every mass set to 25 u, melted the middle of the stack at 5000 K, held it at 3200 K for 4.5 ps, cooled it to 1400 K in 9 ps and then to 100 K, and relaxed it. r²SCAN at 500 eV (PAW, Γ point, dipole correction) then relaxed it for up to 12 steps, towards 0.12 eV/Å. Atoms tagged 0 stayed where the potentials put them, and those tagged 2 moved as one body. The undoped stacks' and crystalline oxides' values were calculated beforehand in the DFT code, with the same PAW files. A threshold shift is the vacuum step of a blank, which is the same stack with a layer of HfO₂, less this stack's.", "check_against_measurements": "This method missed its check: for six elements, differences between mean shifts were 0.32 V off, where 0.25 was allowed and predicting no change gives 0.44. That supports a large change's direction, and not its size. The other quantities are unchecked. No measured shift was compared for Sn. Measured with Sr alone, in other stacks: the most negative of five caps of unknown dose (Kirsch et al., Applied Physics Letters, 2008), whose shifts were 0.25 to 0.6 V in size (Sivasubramani et al., VLSI Symposium 2007).", "limits": "There is no silicon channel, gate metal or fixed charge, and the layer was put at the interface by hand. The potentials have no explicit long-range electrostatics. PET-MAD's energies favour large dipoles more than r²SCAN's do, so it probably exaggerates differences between layers. The slab's free faces can set its gap. The melt's height is fixed by an assumed volume for each oxide, which the added thickness mostly repeats.", "note": "This is one small glass. Its step scatters from glass to glass by 0.6 to 1.2 V, depending on the layer, so only the mean of many is a prediction. A state's shares are as the DFT code divides it among the atoms, and another division would give other shares.", "zero_of_the_shifts": "The blank only adds HfO₂ to HfO₂, which should shift nothing, yet its vacuum step lies 0.26 ± 0.05 V from that of the stack with no layer, for an unknown cause. So the zero of these shifts is unsure by about that much, and those from the blank were mostly more negative than the measured ones.", "threshold_shift_of_all_cells_V": {"mean": -0.624, "standard_error": 0.077, "cells": 123, "mean_from_the_stack_with_no_layer": -0.378}, "r2SCAN": {"vacuum_step_hafnia_less_silica_eV": -1.376, "slab_gap_eV": 3.147, "highest_filled_state_shares": {"O": 0.95, "Si": 0.01, "Hf": 0.03, "Sr": 0.01, "Sn": 0.0}, "lowest_empty_state_shares": {"O": 0.6, "Si": 0.01, "Hf": 0.07, "Sr": 0.02, "Sn": 0.3}, "threshold_shift_V": -0.052, "largest_force_left_eV_per_angstrom": 0.09, "dopants": {"Sn": {"effective_coordination_number": 5.08, "oxygen_bond_angstrom": 2.025, "share_of_its_oxygens_on_Si": 0.47, "share_of_its_oxygens_on_Hf": 0.35}, "Sr": {"effective_coordination_number": 6.1, "oxygen_bond_angstrom": 2.571, "share_of_its_oxygens_on_Si": 0.5, "share_of_its_oxygens_on_Hf": 0.58}}, "Si_O_Si_bridges": 40, "oxygens_on_one_Si": 16, "O_O_bonds": 0}, "structure_from_the_learned_potentials": {"cell_angstrom": [10.5, 10.5, 29.0], "elements": "O Si Si Si O O O Si O O O Si Si O Si O Si Si Si O Si O O Si O O O Si Si O O O O O Si O O Si O O Si O O O O Si O O Si O O O O Si O Si O O O Si Si O O Si O O O O O O O O O O O O O O O Hf O O O Hf O O O Hf O O Hf O Hf O O O O Hf O O O Hf O O Hf O O Hf Hf Hf O O O Hf O Hf O O O O O Hf Hf Hf Hf O O O Hf Hf O O Hf O O O Hf Hf Hf O Hf O O O Sr O O O O O O O Sn O Sr Sn O Sr O O Sn Sn Sr O", "tags": "00111100000110111001000110100110001110100111110011010100111110001101111012212111111212121221211121122221122121122121221212122111122212221121222111111111111111111111", "positions_angstrom": [[3.377, 3.662, 5.762], [4.443, 4.417, 6.746], [7.072, 6.475, 8.939], [8.636, 8.36, 14.986], [7.545, 7.764, 13.896], [3.566, 9.43, 14.065], [4.053, 10.207, 8.211], [3.452, 9.07, 7.208], [10.32, 10.194, 5.576], [0.429, 7.787, 6.859], [9.6, 4.135, 7.074], [3.371, 10.311, 15.454], [4.473, 10.272, 9.805], [0.727, 4.237, 5.118], [6.442, 4.027, 11.683], [8.119, 9.951, 15.152], [9.432, 8.48, 9.838], [1.226, 7.245, 8.207], [0.24, 4.218, 8.192], [3.312, 1.335, 14.915], [5.361, 7.169, 6.69], [0.87, 9.965, 8.031], [9.397, 2.346, 5.085], [8.167, 0.71, 14.057], [0.731, 1.111, 9.991], [4.699, 8.564, 6.304], [9.984, 3.346, 12.139], [9.644, 3.925, 5.487], [10.428, 0.563, 8.706], [9.688, 0.977, 13.648], [9.244, 10.002, 9.242], [4.219, 6.012, 6.623], [7.773, 5.666, 7.718], [6.551, 6.678, 5.698], [1.685, 0.341, 11.096], [6.227, 5.107, 9.345], [10.088, 3.671, 9.556], [0.819, 9.331, 6.53], [6.437, 2.456, 12.143], [2.749, 7.837, 8.046], [1.814, 3.294, 5.965], [8.367, 7.38, 9.332], [3.265, 0.55, 10.585], [1.307, 9.354, 11.505], [7.895, 4.304, 10.934], [4.793, 7.338, 10.957], [6.019, 4.172, 6.353], [0.948, 5.666, 8.304], [7.06, 1.149, 11.34], [5.871, 0.534, 10.35], [9.992, 1.498, 7.452], [9.146, 8.499, 11.453], [1.41, 1.772, 5.555], [4.69, 4.788, 9.6], [2.364, 9.515, 6.08], [7.235, 5.285, 6.208], [4.418, 7.414, 12.518], [4.914, 3.882, 10.968], [0.408, 7.837, 9.505], [9.148, 3.247, 10.8], [3.441, 7.784, 13.778], [4.112, 3.984, 8.271], [5.928, 7.349, 8.218], [10.37, 1.303, 5.871], [6.414, 7.088, 10.817], [8.351, 1.796, 10.559], [1.483, 3.366, 7.563], [7.384, 0.234, 12.643], [4.47, 8.769, 10.32], [1.931, 7.321, 13.449], [3.974, 6.156, 10.139], [8.346, 4.826, 5.092], [1.986, 9.972, 16.251], [3.365, 5.34, 22.098], [10.364, 0.089, 22.094], [8.581, 1.867, 20.106], [6.863, 7.867, 21.907], [6.602, 9.722, 18.222], [4.803, 3.446, 15.558], [3.481, 7.826, 19.799], [3.834, 7.089, 15.151], [1.555, 1.299, 20.186], [6.4, 5.245, 16.794], [10.364, 3.866, 23.483], [3.032, 9.548, 18.821], [8.613, 2.572, 23.855], [0.158, 1.843, 17.975], [1.614, 1.203, 22.377], [5.152, 1.428, 20.151], [5.113, 7.825, 23.863], [3.365, 3.864, 23.48], [4.797, 3.848, 19.332], [5.116, 1.202, 22.377], [9.714, 6.267, 12.536], [1.617, 7.135, 20.227], [5.092, 6.578, 20.331], [3.363, 2.613, 21.894], [6.978, 8.38, 19.861], [6.793, 7.091, 18.363], [1.618, 5.012, 23.914], [3.364, 0.086, 22.091], [8.614, 6.458, 22.394], [1.613, 2.572, 23.848], [5.074, 9.173, 20.098], [6.701, 3.341, 16.099], [8.614, 10.269, 23.911], [10.365, 5.342, 22.102], [7.831, 6.657, 12.328], [10.363, 9.122, 23.49], [1.612, 0.283, 18.085], [3.826, 6.815, 18.063], [5.114, 2.571, 23.849], [10.357, 2.617, 21.896], [8.42, 5.853, 17.903], [5.115, 5.011, 23.913], [10.234, 7.902, 19.704], [10.355, 7.869, 21.908], [8.611, 7.826, 23.869], [10.16, 8.388, 14.472], [6.863, 2.615, 21.895], [7.235, 4.627, 19.209], [8.614, 1.205, 22.38], [6.791, 2.793, 19.694], [5.116, 6.454, 22.391], [6.866, 3.864, 23.482], [0.294, 9.412, 18.423], [10.204, 6.771, 18.033], [1.699, 3.899, 19.828], [4.851, 0.046, 18.556], [3.364, 9.12, 23.486], [6.866, 5.34, 22.099], [1.615, 10.267, 23.908], [0.008, 2.811, 19.842], [5.113, 10.267, 23.909], [1.611, 7.826, 23.861], [8.616, 5.013, 23.915], [5.365, 5.581, 18.546], [3.224, 2.72, 19.788], [6.864, 9.12, 23.489], [6.75, 2.192, 17.741], [1.614, 6.455, 22.391], [6.865, 0.087, 22.094], [3.362, 7.865, 21.906], [8.694, 9.311, 19.889], [1.692, 7.205, 16.47], [3.297, 1.612, 18.08], [1.74, 1.284, 12.383], [2.261, 3.578, 13.627], [1.816, 4.514, 16.68], [9.758, 4.238, 18.649], [0.759, 2.404, 15.461], [6.552, 5.116, 12.847], [2.849, 3.235, 15.506], [7.467, 1.965, 14.811], [3.986, 2.061, 12.663], [0.289, 7.979, 12.608], [4.595, 10.061, 16.495], [5.852, 7.898, 16.158], [8.358, 7.575, 16.344], [8.602, 6.731, 20.198], [0.552, 2.417, 13.463], [0.001, 3.617, 16.871], [8.663, 0.172, 17.808], [8.717, 4.325, 16.299]]}, "structure_after_r2SCAN": {"cell_angstrom": [10.5, 10.5, 29.0], "elements": "O Si Si Si O O O Si O O O Si Si O Si O Si Si Si O Si O O Si O O O Si Si O O O O O Si O O Si O O Si O O O O Si O O Si O O O O Si O Si O O O Si Si O O Si O O O O O O O O O O O O O O O Hf O O O Hf O O O Hf O O Hf O Hf O O O O Hf O O O Hf O O Hf O O Hf Hf Hf O O O Hf O Hf O O O O O Hf Hf Hf Hf O O O Hf Hf O O Hf O O O Hf Hf Hf O Hf O O O Sr O O O O O O O Sn O Sr Sn O Sr O O Sn Sn Sr O", "tags": "00111100000110111001000110100110001110100111110011010100111110001101111012212111111212121221211121122221122121122121221212122111122212221121222111111111111111111111", "positions_angstrom": [[3.377, 3.662, 5.762], [4.443, 4.417, 6.746], [7.061, 6.468, 8.946], [8.603, 8.241, 14.854], [7.562, 7.702, 13.703], [3.466, 9.312, 13.976], [4.053, 10.207, 8.211], [3.452, 9.07, 7.208], [10.32, 10.194, 5.576], [0.429, 7.787, 6.859], [9.6, 4.135, 7.074], [3.178, 10.219, 15.314], [4.474, 10.28, 9.804], [0.727, 4.237, 5.118], [6.44, 4.007, 11.64], [8.079, 9.818, 15.078], [9.434, 8.48, 9.82], [1.226, 7.245, 8.207], [0.24, 4.218, 8.192], [3.011, 1.22, 14.776], [5.361, 7.169, 6.69], [0.87, 9.965, 8.031], [9.397, 2.346, 5.085], [8.133, 0.625, 14.031], [0.726, 1.112, 9.981], [4.699, 8.564, 6.304], [9.93, 3.3, 12.179], [9.644, 3.925, 5.487], [10.428, 0.563, 8.706], [9.65, 0.875, 13.593], [9.236, 9.987, 9.204], [4.219, 6.012, 6.623], [7.773, 5.666, 7.718], [6.551, 6.678, 5.698], [1.711, 0.379, 11.089], [6.229, 5.079, 9.33], [10.103, 3.664, 9.566], [0.819, 9.331, 6.53], [6.425, 2.447, 12.119], [2.749, 7.837, 8.046], [1.814, 3.294, 5.965], [8.392, 7.327, 9.368], [3.28, 0.571, 10.575], [1.321, 9.403, 11.528], [7.908, 4.3, 10.915], [4.791, 7.332, 10.914], [6.019, 4.172, 6.353], [0.948, 5.666, 8.304], [7.038, 1.133, 11.324], [5.893, 0.514, 10.299], [9.992, 1.498, 7.452], [9.162, 8.538, 11.43], [1.41, 1.772, 5.555], [4.688, 4.783, 9.586], [2.364, 9.515, 6.08], [7.235, 5.285, 6.208], [4.449, 7.343, 12.48], [4.901, 3.878, 10.946], [0.419, 7.84, 9.513], [9.154, 3.219, 10.804], [3.402, 7.671, 13.689], [4.112, 3.984, 8.271], [5.928, 7.349, 8.218], [10.37, 1.303, 5.871], [6.407, 7.074, 10.734], [8.34, 1.782, 10.555], [1.483, 3.366, 7.563], [7.326, 0.203, 12.624], [4.459, 8.775, 10.324], [1.924, 7.187, 13.273], [3.97, 6.156, 10.096], [8.346, 4.826, 5.092], [1.827, 9.828, 16.141], [3.134, 5.491, 21.945], [10.133, 0.24, 21.942], [8.332, 1.991, 19.97], [6.633, 8.018, 21.754], [6.428, 9.729, 18.003], [4.668, 3.215, 15.275], [3.286, 8.04, 19.64], [3.772, 6.999, 15.075], [1.372, 1.443, 20.015], [6.052, 5.156, 16.652], [10.134, 4.017, 23.33], [2.883, 9.839, 18.714], [8.382, 2.723, 23.702], [-0.109, 1.888, 17.913], [1.383, 1.354, 22.224], [4.864, 1.567, 19.984], [4.882, 7.976, 23.71], [3.134, 4.016, 23.327], [4.55, 4.005, 19.243], [4.885, 1.353, 22.224], [9.766, 6.236, 12.355], [1.424, 7.321, 20.074], [4.907, 6.769, 20.166], [3.132, 2.764, 21.741], [6.763, 8.42, 19.685], [6.608, 7.135, 18.146], [1.387, 5.163, 23.761], [3.133, 0.238, 21.938], [8.383, 6.609, 22.242], [1.383, 2.723, 23.695], [4.923, 9.341, 19.907], [6.496, 3.286, 16.009], [8.384, 10.42, 23.758], [10.134, 5.493, 21.949], [7.879, 6.575, 12.168], [10.132, 9.273, 23.337], [1.396, 0.352, 17.856], [3.599, 6.974, 17.946], [4.883, 2.722, 23.696], [10.126, 2.768, 21.743], [8.262, 5.903, 17.751], [4.884, 5.162, 23.76], [10.028, 8.01, 19.563], [10.124, 8.02, 21.755], [8.381, 7.977, 23.716], [10.151, 8.259, 14.414], [6.632, 2.766, 21.742], [7.013, 4.7, 19.042], [8.383, 1.356, 22.227], [6.527, 2.918, 19.594], [4.886, 6.605, 22.238], [6.635, 4.015, 23.33], [0.089, 9.544, 18.32], [10.016, 6.86, 17.927], [1.463, 4.039, 19.735], [4.774, 0.198, 18.347], [3.134, 9.271, 23.333], [6.635, 5.491, 21.946], [1.385, 10.418, 23.755], [-0.214, 2.92, 19.708], [4.882, 10.418, 23.756], [1.381, 7.977, 23.708], [8.385, 5.164, 23.762], [5.137, 5.703, 18.387], [2.964, 2.861, 19.617], [6.634, 9.271, 23.336], [6.371, 2.139, 17.676], [1.384, 6.606, 22.238], [6.634, 0.238, 21.942], [3.131, 8.016, 21.753], [8.455, 9.394, 19.738], [1.587, 7.046, 16.323], [2.952, 1.96, 17.677], [1.749, 1.39, 12.319], [2.09, 3.572, 13.841], [1.604, 4.47, 16.63], [9.557, 4.32, 18.488], [0.553, 2.232, 15.515], [6.536, 5.104, 12.792], [2.71, 3.016, 15.706], [7.439, 1.83, 14.871], [3.924, 2.325, 12.788], [0.302, 7.958, 12.524], [4.42, 10.118, 16.357], [5.764, 8.014, 15.967], [8.228, 7.376, 16.139], [8.379, 6.832, 20.052], [0.508, 2.34, 13.496], [-0.22, 3.607, 16.731], [8.453, 0.3, 17.732], [8.487, 4.3, 16.176]]}, "run_times": ["melt and quench of 2 cells with the learned potential PET-MAD, 64 runs (164 atoms): 2,154 to 6,388 s each on 4 vCPUs (AMD EPYC, Intel Xeon).", "r²SCAN relaxation, 127 runs (164 atoms): 113 to 1,072 s each on 16 vCPUs (AMD EPYC, Intel Xeon).", "HSE06 single point, 3 runs (164 atoms): 432 to 1,224 s each on 16 vCPUs (AMD EPYC, Intel Xeon)."]}